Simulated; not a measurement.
{"formula": "Sc2TiRh5B2", "space_group": "P4/mbm", "property": "surface energy and work function", "of": {"face": "(1 0 0)", "terminations": ["Sc, with Rh at 0.40 Å beneath it as cut", "B, with Rh at 0.48 Å beneath it as cut"]}, "method": {"name": "r²SCAN on a slab", "program": "dft", "known_error": "In our r²SCAN tests, work functions were 0.2 eV too low on average and up to 0.7 (37 faces of 16 crystals), and five elements' mean surface energies within 21% of measurement; compounds' are untested."}, "notes": ["The surface stress is rough: in our test on one face of a metal, it went from 0.8 to 1.9 N/m with the mesh and the thickness.", "The cut breaks 20.8 Sc–Rh (2.77 to 2.93 Å), 13.9 Rh–Rh (2.70 to 3.00 Å), 10.4 Sc–B (2.66 to 2.80 Å), 6.9 Rh–B (2.20 Å), 6.9 Sc–Ti (3.43 Å) and 6.9 Ti–Rh (2.63 Å) bonds per nm², for the two new faces together.", "The slab's two sides differ, so its energy and stress are their means, and any pair of numbers is in the order of the terminations.", "The slab is bare and stoichiometric. A learned potential (PET-OMat) chose its cut and starting positions, from which r²SCAN relaxed it, with its middle held. A reconstruction may have been missed, and no other thickness was tried."], "structure": {"cell": {"a": 9.279, "c": 3.109}, "sites": [["Sc", "4g", 0.1743, 0.6743, 0], ["Ti", "2a", 0, 0, 0], ["Rh", "2c", 0, 0.5, 0.5], ["Rh", "8j", 0.0712, 0.2175, 0.5], ["B", "4g", 0.3773, 0.8773, 0]], "relaxed_in": "r²SCAN", "starting_structure": "a calculated one from the Materials Cloud three-dimensional crystals database, as copied in the data set Massive Atomic Diversity", "slab": {"atoms": 40, "thickness_A": 18.6, "surface_cell": {"a": 3.11, "b": 9.28, "gamma": 90.0}}}, "values": {"mean_surface_energy_J_per_m2": 2.43, "work_function_eV": [4.15, 4.77], "mean_tensile_surface_stress_averaged_over_directions_N_per_m": 2.2, "outer_atoms_move_out_from_slab_middle_A": [{"Sc": -0.19}, {"B": -0.4}]}, "ground_state": {"method": "r²SCAN", "program": "dft", "energy_above_hull_meV_per_atom": 0, "magnetic_order": "none"}, "run_times": {"this_property": ["The learned potential PET-OMat, first guess at the structure, which DFT may not use (20 atoms): 13 s on 4 vCPUs (AMD EPYC).", "The learned potential PET-OMat, screening and relaxations of candidate slabs, 3 runs (at most 112 atoms): from 97 s (1 face) to 3.6 min (10 faces) on 16 vCPUs (AMD EPYC), summing to 7.4 min.", "r²SCAN relaxation in a fixed cell, 6 runs (cell with vacuum): from 55 s (40 atoms, 36 k-points, 6 steps) to 7.7 min (100 atoms, 12 k-points, 6 steps) on 16 vCPUs, summing to 18 min.", "r²SCAN single point, 9 runs: from 22 s (20 atoms, 900 k-points) to 6.0 min (100 atoms, 30 k-points, cell with vacuum) on 16 vCPUs (AMD EPYC), summing to 19 min.", "Together these used 12 vCPU-hours.", "These runs were for 6 cuts of its faces together."]}}